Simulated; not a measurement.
{"formula": "Sr2EuBiO6", "space_group": "R-3", "property": "effective masses", "method": {"name": "r²SCAN without spin–orbit coupling or phonons, as the bare bands' conductivity masses, averaged over each edge's carriers at 300 K", "program": "The DFT code and BoltzTraP2 26.3.1"}, "notes": ["A carrier's mass is the harmonic mean over directions.", "The distance to the next band is the least at one k-point, among the states within 0.1 eV of the edge.", "A density-of-states mass is that of one band with both spins which would hold as many carriers.", "Spin–orbit coupling on its heavy atoms can change the masses markedly.", "The moments are held in their order, which a real crystal may have lost at 300 K. Another order, even of nearly the same energy, can halve or double a heavy mass.", "Coordinates of k are in the reciprocal axes of the conventional cell.", "The remaining notes are on the crystal's structure and ground state.", "r²SCAN puts Eu's filled 4f levels too high, which narrows the gap of a compound of divalent Eu or closes it, and its volume can be 5% too small. It also binds trivalent Eu too weakly, by about 0.6 eV for each Eu atom beyond its usual error, in our test against measurement.", "Beside the open 4f shell of trivalent Ce, Eu or Yb, the gap in r²SCAN usually opens at the 4f levels, and was 4 to 8 times too narrow in our tests on five oxides.", "r²SCAN can choose the wrong magnetic order, or give one to a crystal that really has none."], "caution": "Some of these results are doubtful; see the notes after them.", "structure": {"cell": {"a": 6.064, "c": 14.449}, "sites": [["Sr", "6c", 0, 0, 0.2602], ["Eu", "3a", 0, 0, 0], ["Bi", "3b", 0, 0, 0.5], ["O", "18f", 0.0228, 0.4232, 0.2507]], "relaxed_in": "r²SCAN", "starting_structure": "a calculated one from the Alexandria database"}, "values": {"electron_mass_mₑ": 4.6, "electron_masses_by_direction_mₑ": {"in the ab plane": 5.1, "along c": 3.8}, "electron_density_of_states_mass_mₑ": 3.3, "effective_density_of_conduction_states_at_300_K_per_cm3": 1.5e+20, "conduction_bottom_at": "zone-boundary point k = (0, 0, 1.5)", "distance_to_the_next_conduction_band_of_its_spin_eV": 1.97, "distance_to_the_conduction_bottom_of_the_other_spin_eV": 1.65, "hole_mass_mₑ": 3.0, "hole_masses_by_direction_mₑ": {"in the ab plane": 2.7, "along c": 3.5}, "hole_density_of_states_mass_mₑ": 4.5, "effective_density_of_valence_states_at_300_K_per_cm3": 2.4e+20, "valence_top_at": "zone-boundary point k = (0.5, 0, 0.5)", "distance_to_the_next_valence_band_of_its_spin_eV": 0.0, "distance_to_the_valence_top_of_the_other_spin_eV": 0.94}, "ground_state": {"method": "r²SCAN", "program": "dft", "energy_above_hull_meV_per_atom": 16, "magnetic_order": "ferromagnetic", "kind_of_order_is_decided_in_this_method": false}, "notes_on_the_results": {"notes": ["The gap of these bands, 0.44 eV, is well under HSE06's, 3.34, so their edges may be other states than the real ones, or have other shapes.", "The remaining notes are on the crystal's structure and ground state.", "The crystal lies 16 meV per atom above another structure of this formula, one from the Materials Project in space group P2_1/c.", "Its Eu has a moment of about 6 μB, which marks it as trivalent, or nearly so. The real trivalent ion has no moment in its ground state, since its orbital moment, which is left out here, cancels its spin. r²SCAN also puts its one empty majority-spin 4f level at or just above the Fermi level, which closes any real gap or makes it far too narrow.", "The magnetic order is undecided, since the lowest states are too close to rank with confidence.", "The gap depends on the order: in r²SCAN and on the same k-points, another state, with opposed spins and no net moment, has a gap that is 0.16 eV wider."], "on_the_method": {"known_error": "We have no test on magnets or on bands as narrow as its electrons', whose masses depend strongly on the functional, and whose real carriers often hop as small polarons."}}, "run_times": {"this_property": ["r²SCAN single point with band energies, 5 runs (10 atoms, 400 k-points, spin-polarised): from 14 s (bands at 320 k-points) to 62 s (bands at 284 k-points) on 16 vCPUs, summing to 2.7 min.", "BoltzTraP2, band interpolation and Boltzmann transport (10 atoms, 3 bands, 464 irreducible k-points): 8 s on 4 vCPUs (AMD EPYC).", "Together these used 44 vCPU-minutes."]}}